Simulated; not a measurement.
{"formula": "YScO3", "space_group": "Pnma", "property": "point defect", "of": {"defect": "Mg on Y's site"}, "method": {"name": "r²SCAN supercell at one k-point, searched from several starting structures in PBEsol, corrected for its size, and set against HSE06's band edges", "program": "VASP 6.6.1, with our DFT code for the band edges and the permittivity, and pydefect 0.10.1 for the correction", "known_error": "Twenty-four acceptors' levels were 0.26 eV from measured ones on average, and mostly too deep, and localised holes were up to 0.8 eV too deep; formation energies were 0.5 eV off for Schottky and Frenkel pairs, nearly all in halides, and a like calculation of neutral oxygen vacancies was 0.8 eV off."}, "notes": ["Charges from +1 to −1 were calculated, in a supercell of 80 atoms whose images lie 10.8 Å apart. There, at one mean-value k-point, away from Γ, VASP relaxed eight defect structures with PBEsol, and then, with r²SCAN, the best at each charge that the defect held. A relaxation stops, often at its first step in the second functional, once it is predicted to gain under 4 meV more in the first or 8 meV in the second, and that gain is counted. One that runs out of steps may have up to 50 meV left. The size correction (after Kumagai and Oba) uses a static permittivity of 21 to 34 by axis.", "The remaining notes are on the crystal's structure and ground state.", "The gap in r²SCAN is typically 20 to 30% too narrow, by our tests."], "caution": "Some of these results are doubtful; see the notes after them.", "values": {"host_band_gap_eV": 6.33, "stable_charges": [1, 0, -1], "transition_levels": [{"charges": "+1/0", "above_valence_band_eV": null, "below_conduction_band_eV": null}, {"charges": "0/-1", "above_valence_band_eV": 0.88, "below_conduction_band_eV": 5.45, "kind": "hole localised at the defect"}], "formation_energy_with_fermi_level_at_valence_band_top_eV": {"+1": 1.61, "0": 2.11, "-1": 2.99}, "formation_energy_with_fermi_level_in_mid_gap_eV": -0.18, "growth_for_these_energies": {"favours_the_defect": "most", "chemical_potentials_from_elements_at_0_K_eV": {"Mg": -4.85, "Y": -8.04}, "in_equilibrium_with": ["the phases into which the crystal would decompose, in its place", "O₂ gas at 1000 K and 1 bar", "solid Sc₂O₃ from the Materials Project", "solid MgO from the Materials Project"]}, "unpaired_electrons": {"+1": 0, "0": 1, "-1": 0}, "capture_of_a_carrier": {"charge_before": 0, "captures": "electron", "zero_phonon_line_eV": 5.45, "relaxation_energy_eV": 1.41, "mean_phonon_energy_meV": 57, "huang_rhys_factor": 24.8, "classical_barrier_to_nonradiative_capture_eV": 2.88, "emission_peak_if_radiative_eV": 4.04, "emission_width_at_300_K_eV": 0.75}}, "structure": {"cell": {"a": 5.712, "b": 7.911, "c": 5.421}, "sites": [["Y", "4c", 0.0631, 0.25, 0.4803], ["Sc", "4a", 0, 0, 0], ["O", "4c", 0.4433, 0.25, 0.6292], ["O", "8d", 0.1939, 0.5677, 0.691]], "relaxed_in": "r²SCAN", "starting_structure": "a calculated one from the Materials Project"}, "ground_state": {"method": "r²SCAN", "program": "our DFT code", "energy_above_hull_meV_per_atom": 15, "magnetic_order": "none"}, "notes_on_the_results": {"notes": ["Aligned by the mean electrostatic potential, HSE06's valence-band top lies 0.71 eV below r²SCAN's, and its conduction-band bottom 0.54 eV above r²SCAN's, whose gap is 5.08 eV with the supercell's settings. Unless it is said below, a deep level stays put while those edges move, so its depth changes by that edge's shift.", "The level (+1/0) isn't settled, since if the localised hole comes out too deep, it comes out too near the valence band. The crossing (+1/−1) doesn't depend on that, and lies 0.69 eV above the valence-band top. At the level (0/−1) the hole is localised on a pair of O that were 2.82 Å apart. Its energy is taken from the orbital that it empties, in the distorted cell with that orbital filled, since r²SCAN would spread it out, and moves with the valence-band top from r²SCAN to HSE06.", "At a charge of −1, it has 4 O at 1.97 to 2.33 Å, where Y had 6 O at 2.22 to 2.54 Å, and lies 0.4 Å off the site. At a charge of +1, it has 6 O at 2.06 to 2.29 Å, where Y had 6 O at 2.22 to 2.54 Å, and lies 0.5 Å off the site, and one O atom has moved 1.0 Å towards the defect's site. At a charge of 0 the defect has the localised hole. It is shared by two O, which close from 2.82 to 2.36 Å and hold 40% of its orbital each.", "These energies put the crystal 15 meV per atom above its competing phases of other formulas, which is within the functional's error, so it is taken as level with them, which narrows the chemical potentials' range or fixes them.", "At a charge of 0 the defect can capture an electron from the conduction-band bottom, which frees 5.45 eV. The atoms then move, by 2.5 amu^½ Å in mass-weighted distance, and give 1.41 eV to phonons, so the emission peaks at 4.04 eV. Of that relaxation, 0.37 eV is the correction for the cell's size, mostly for the ions' polarisation beyond it. The motion and its forces are only those within the cell. By the forces that set off that motion, the phonons' mean energy is 57 meV, and so the Huang–Rhys factor is 25. That makes the band 0.67 eV wide at half its height in the cold, and 0.75 eV at 300 K. The two states' parabolas cross 2.9 eV up, which is the classical barrier to capture without light. Any error in HSE06's gap passes into these energies. Stiff modes rule the phonons' mean energy, so the Huang–Rhys factor is a lower bound. The electron is taken from its band's edge, though by this method it first traps itself in this crystal, by 0.47 eV, which would lower the zero-phonon line by as much. In our tests in GaN, this method's emission peaks were 0.15 to 0.9 eV too low.", "By this method a hole also traps itself in the perfect crystal, by 0.47 eV, so no more than the rest of its depth binds it to the defect.", "These numbers aren't settled, and are only for information. Counted from the valence-band top, the runs put the level (+1/0) at 0.50 eV.", "O₂ is taken as no richer than at 1000 K and 1 bar, and all else is at 0 K. With the Fermi level less than 3.34 eV below the conduction-band bottom its energy is below zero, so it would form until it had pushed the Fermi level back.", "The charge 0 is stable by only 0.19 eV, which is within this method's error, so it may not be stable at all. This Mg has no valence electron left to give once the defect's charge is −1, so at +1 the further holes are on the host's atoms, some of which may have formed a new bond. Only the nearest neighbours are listed, so longer bonds may be left out. HSE06 often makes so wide a gap too narrow, by a few tenths of an eV or, in the widest, by over 2 eV, so levels may lie further from one edge or both than is given, and one just inside the true gap may be missed. The edges' error also passes into the formation energies of charged states, and of those with a shallow or localised carrier."]}, "run_times": {"this_property": ["Our DFT code, r²SCAN single point (20 atoms, 36 k-points): 6 s on 4 vCPUs (AMD EPYC).", "Our DFT code, HSE06 single point with band energies (20 atoms, 24 k-points, bands at 1 k-point): 37 s on 16 vCPUs (AMD EPYC).", "Our DFT code, r²SCAN single point with band energies (20 atoms, 90 k-points, bands at 4 k-points): 14 s on 4 vCPUs (AMD EPYC).", "Our DFT code, r²SCAN DFPT Γ-point phonons, permittivity and Born charges with their ground state (20 atoms, 36 k-points, further k-points of its own for the field's response): 38 s on 16 vCPUs (AMD EPYC).", "pydefect, finite-size charge corrections, 17 runs: 2 to 3 s each on 4 vCPUs (AMD EPYC), summing to 38 s.", "Its runs, timed or not, include those on the perfect crystal, and any on an element, but not those behind its hull of competing phases."]}}